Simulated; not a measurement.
{"formula": "La2CeSi2", "space_group": "P4/mbm", "property": "Bader charges", "method": {"name": "r²SCAN, with Bader's analysis of the density", "program": "our DFT code", "known_error": "In our tests on over 100 crystals, our DFT code's and VASP's mean charges of an element differed by 0.01 e in the median, and by about 0.3 e at most, in perchlorates, where our DFT code's match a calculation with all the electrons."}, "notes": ["A Bader charge is not an oxidation state: in a salt it's usually smaller, and in an alloy it also counts how the atoms share the space.", "Our own script averages the atoms' charges, and gives any maximum of the density on a bond between two like atoms of a non-metal or metalloid to those atoms.", "Electrons between the atoms, as in an electride, count as an atom's unless the density has a maximum there.", "The remaining notes are on the crystal's structure and ground state.", "r²SCAN leaves the 4f electron of trivalent Ce at the Fermi level, which can make an insulator a metal. A partly filled 4f shell has several states in r²SCAN, and a calculation can end in one that is up to 0.1 eV per atom above the lowest.", "r²SCAN can give a metal moments that are too large, or that the real one lacks, and can choose the wrong order."], "caution": "The crystal's structure or ground state is in some doubt; see the notes after the results.", "structure": {"cell": {"a": 7.887, "c": 4.436}, "sites": [["La", "4g", 0.1773, 0.6773, 0], ["Ce", "2b", 0, 0, 0.5], ["Si", "4h", 0.3903, 0.8903, 0.5]], "relaxed_in": "r²SCAN", "starting_structure": "a calculated one from the Open Quantum Materials Database"}, "values": {"mean_charges_e": {"La": 1.16, "Ce": 0.74, "Si": -1.53}, "mean_basin_volumes_Å3": {"La": 25.7, "Ce": 28.8, "Si": 28.9}}, "ground_state": {"method": "r²SCAN", "program": "our DFT code", "energy_above_hull_meV_per_atom": 27, "magnetic_order": "antiferromagnetic", "kind_of_order_is_decided_in_this_method": false}, "notes_on_the_results": {"notes": ["The remaining notes are on the crystal's structure and ground state.", "The magnetic order is undecided, since the states that were compared may fill their orbitals differently."]}, "run_times": {"this_property": ["Our DFT code, r²SCAN single point with Bader charges (20 atoms, 192 k-points, spin-polarised): 2.2 min on 16 vCPUs (Intel Xeon)."]}}